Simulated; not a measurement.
{"material": "amorphous SiO₂/largely crystalline HfO₂ with an oxide layer of 75% V and 25% La", "family": "dipole layers between amorphous silica and largely crystalline hafnia", "design": {"dopant": "La", "codopant": "V", "share": 75}, "added_cations_1e14_per_cm2": {"La": 1.81, "V": 5.44}, "method": "Learned potentials made this structure. NEP89 quenched the two films, and PET-MAD relaxed them, and then, with every mass set to 25 u, melted the middle of the stack at 5000 K, held it at 3200 K for 4.5 ps, cooled it to 1400 K in 9 ps and then to 100 K, and relaxed it. r²SCAN at 500 eV (PAW, Γ point, dipole correction) then relaxed it for up to 12 steps, towards 0.12 eV/Å. Atoms tagged 0 stayed where the potentials put them, and those tagged 2 moved as one body. The undoped stacks' and crystalline oxides' values were calculated beforehand in the DFT code, with the same PAW files. A threshold shift is the vacuum step of a blank, which is the same stack with a layer of HfO₂, less this stack's.", "check_against_measurements": "This method missed its check: for six elements, differences between mean shifts were 0.32 V off, where 0.25 was allowed and predicting no change gives 0.44. That supports a large change's direction, and not its size. The other quantities are unchecked. No measured shift was compared for V.", "limits": "There is no silicon channel, gate metal or fixed charge, and the layer was put at the interface by hand. The potentials have no explicit long-range electrostatics. PET-MAD's energies favour large dipoles more than r²SCAN's do, so it probably exaggerates differences between layers. The slab's free faces can set its gap. The melt's height is fixed by an assumed volume for each oxide, which the added thickness mostly repeats.", "note": "This is one small glass. Its step scatters from glass to glass by 0.6 to 1.2 V, depending on the layer, so only the mean of many is a prediction. A state's shares are as the DFT code divides it among the atoms, and another division would give other shares.", "zero_of_the_shifts": "The blank only adds HfO₂ to HfO₂, which should shift nothing, yet its vacuum step lies 0.26 ± 0.05 V from that of the stack with no layer, for an unknown cause. So the zero of these shifts is unsure by about that much, and those from the blank were mostly more negative than the measured ones.", "threshold_shift_of_all_cells_V": {"mean": -0.343, "standard_error": 0.073, "cells": 127, "mean_from_the_stack_with_no_layer": -0.077}, "r2SCAN": {"vacuum_step_hafnia_less_silica_eV": -2.36, "slab_gap_eV": 1.543, "highest_filled_state_shares": {"O": 0.95, "Si": 0.03, "Hf": 0.0, "La": 0.01, "V": 0.0}, "lowest_empty_state_shares": {"O": 0.2, "Si": 0.0, "Hf": 0.02, "La": 0.0, "V": 0.78}, "threshold_shift_V": 0.742, "largest_force_left_eV_per_angstrom": 0.624, "dopants": {"La": {"effective_coordination_number": 5.4, "oxygen_bond_angstrom": 2.393, "share_of_its_oxygens_on_Si": 0.54, "share_of_its_oxygens_on_Hf": 0.23}, "V": {"effective_coordination_number": 4.01, "oxygen_bond_angstrom": 1.73, "share_of_its_oxygens_on_Si": 0.22, "share_of_its_oxygens_on_Hf": 0.61}}, "Si_O_Si_bridges": 43, "oxygens_on_one_Si": 10, "O_O_bonds": 0}, "structure_from_the_learned_potentials": {"cell_angstrom": [10.5, 10.5, 30.0], "elements": "O O O O Si O Si O O O O O Si O O Si Si Si O Si Si O O O Si O Si O O Si O O O Si O O O O O Si Si O O Si O O O O O Si Si O O O O O O Si Si O Si O O O Si Si O O Si O O Si O O Hf Hf O O O O O O O O O Hf Hf O Hf O Hf Hf Hf Hf O O Hf O Hf O O O O O O O O Hf Hf O Hf Hf Hf O O O Hf O O O O O O Hf O Hf O O O O O O Hf Hf O O O Hf O O O O Hf Hf O La O O V O V O O V O V O La O V O O O O O O O O O V", "tags": "10110000110111101011100100001110110111110001000101110100000011100101001011211212112221121211122221221211121222221122222121121111121221211112221211111111111111111111111111", "positions_angstrom": [[4.581, 5.465, 10.549], [8.443, 6.073, 7.885], [6.365, 3.926, 12.145], [7.052, 10.194, 12.814], [9.724, 2.888, 8.366], [2.887, 0.908, 8.071], [4.263, 3.494, 7.039], [10.034, 6.24, 5.875], [0.798, 8.956, 10.185], [1.133, 3.863, 12.456], [4.219, 4.968, 6.372], [6.175, 6.452, 12.3], [3.306, 1.936, 9.325], [2.012, 5.616, 10.253], [8.563, 5.352, 12.565], [7.697, 0.242, 5.896], [1.6, 2.535, 11.758], [8.454, 5.959, 6.252], [0.389, 1.465, 11.796], [5.267, 5.142, 11.968], [1.637, 8.761, 14.182], [3.634, 6.554, 8.234], [2.22, 6.694, 6.069], [9.343, 1.828, 9.523], [1.938, 1.7, 6.984], [7.77, 4.581, 5.662], [6.352, 8.117, 6.156], [4.83, 7.526, 6.011], [7.62, 5.668, 10.199], [7.691, 9.546, 11.439], [8.567, 2.675, 11.784], [3.028, 2.708, 6.283], [8.92, 8.8, 8.99], [9.056, 5.679, 9.327], [8.655, 2.882, 7.179], [8.974, 10.488, 11.289], [4.512, 10.247, 12.638], [4.132, 4.723, 13.101], [2.069, 2.508, 10.2], [9.448, 1.506, 11.101], [7.491, 9.409, 8.539], [9.236, 10.458, 5.453], [0.541, 7.594, 7.97], [2.159, 8.875, 11.029], [6.641, 9.567, 5.424], [3.904, 3.24, 8.631], [10.012, 4.357, 9.001], [6.83, 9.681, 10.039], [6.643, 8.289, 7.739], [3.356, 6.318, 9.829], [7.904, 3.818, 12.678], [2.644, 10.377, 10.942], [7.672, 0.173, 7.53], [9.904, 6.561, 10.34], [0.144, 10.117, 7.737], [0.609, 8.67, 5.569], [5.844, 3.1, 6.868], [0.024, 8.908, 8.818], [0.727, 7.261, 6.37], [7.322, 1.73, 5.344], [7.676, 6.448, 11.635], [3.278, 7.843, 10.51], [1.686, 8.492, 12.545], [1.306, 0.767, 5.812], [0.179, 10.134, 6.107], [3.735, 0.778, 11.68], [0.671, 2.4, 7.785], [8.136, 3.336, 14.212], [3.73, 6.478, 6.636], [7.495, 7.1, 5.61], [4.464, 1.43, 10.384], [7.357, 3.101, 6.25], [2.228, 4.78, 20.496], [3.48, 10.416, 19.412], [7.404, 7.003, 24.228], [6.966, 3.582, 20.692], [2.693, 3.078, 15.032], [8.552, 1.753, 24.656], [6.798, 1.748, 15.842], [8.878, 3.504, 22.843], [0.079, 10.442, 19.193], [10.15, 1.667, 21.091], [3.302, 5.249, 24.653], [0.904, 3.5, 22.65], [0.865, 8.752, 24.608], [1.749, 0.105, 20.384], [5.634, 2.749, 17.332], [8.553, 8.751, 24.656], [1.659, 3.085, 16.859], [6.153, 3.505, 22.643], [9.215, 6.776, 20.119], [0.533, 3.485, 20.537], [3.711, 3.507, 20.004], [7.404, 3.503, 24.229], [3.308, 8.756, 24.652], [6.112, 8.754, 24.597], [4.744, 8.755, 23.123], [7.36, 7.42, 19.127], [9.996, 8.753, 23.134], [3.307, 1.753, 24.652], [9.256, 1.019, 15.764], [3.624, 3.503, 22.835], [9.976, 3.397, 16.397], [5.359, 8.843, 20.921], [0.278, 9.475, 14.704], [3.628, 7.004, 22.843], [5.765, 3.666, 19.102], [4.743, 1.755, 23.122], [7.407, 0.002, 24.229], [0.863, 1.754, 24.611], [9.995, 1.754, 23.135], [2.157, 3.502, 24.233], [5.734, 6.89, 20.442], [5.965, 8.728, 17.255], [8.876, 7.006, 22.838], [6.107, 5.254, 24.6], [2.157, 7.003, 24.233], [6.154, 7.002, 22.641], [0.906, 7.006, 22.649], [10.107, 5.236, 21.091], [3.627, 0.006, 22.836], [4.932, 5.02, 21.053], [2.15, 8.833, 21.09], [2.162, 0.002, 24.234], [0.573, 7.095, 19.497], [2.161, 6.945, 20.582], [1.44, 1.062, 16.836], [4.786, 1.968, 20.973], [2.174, 2.177, 20.423], [0.86, 5.257, 24.601], [8.833, 8.994, 17.094], [8.55, 5.256, 24.652], [4.741, 5.252, 23.125], [5.463, 0.27, 20.067], [6.111, 1.756, 24.596], [5.396, 0.99, 18.125], [5.058, 3.866, 15.623], [8.942, 0.143, 20.434], [3.466, 3.161, 17.945], [8.88, 0.003, 22.843], [0.906, 0.002, 22.653], [6.155, 0.002, 22.643], [0.082, 10.056, 16.583], [9.991, 5.256, 23.128], [7.711, 3.406, 17.264], [0.749, 5.984, 12.039], [2.931, 1.917, 12.536], [2.878, 9.49, 14.842], [7.409, 8.779, 18.002], [8.858, 3.454, 19.617], [5.717, 0.315, 13.77], [5.186, 2.01, 13.798], [5.462, 10.031, 15.133], [4.166, 3.392, 14.292], [9.202, 5.67, 18.207], [1.972, 6.899, 16.356], [9.268, 8.708, 20.99], [3.712, 9.65, 16.956], [3.564, 7.188, 16.544], [8.356, 2.431, 15.72], [0.579, 3.571, 18.532], [1.642, 5.275, 16.702], [7.487, 5.55, 20.686], [3.92, 6.963, 19.611], [1.322, 8.44, 17.061], [7.358, 1.517, 20.637], [8.1, 8.007, 11.765], [1.54, 7.139, 14.624], [7.377, 10.071, 19.175], [9.295, 4.034, 18.024]]}, "structure_after_r2SCAN": {"cell_angstrom": [10.5, 10.5, 30.0], "elements": "O O O O Si O Si O O O O O Si O O Si Si Si O Si Si O O O Si O Si O O Si O O O Si O O O O O Si Si O O Si O O O O O Si Si O O O O O O Si Si O Si O O O Si Si O O Si O O Si O O Hf Hf O O O O O O O O O Hf Hf O Hf O Hf Hf Hf Hf O O Hf O Hf O O O O O O O O Hf Hf O Hf Hf Hf O O O Hf O O O O O O Hf O Hf O O O O O O Hf Hf O O O Hf O O O O Hf Hf O La O O V O V O O V O V O La O V O O O O O O O O O V", "tags": "10110000110111101011100100001110110111110001000101110100000011100101001011211212112221121211122221221211121222221122222121121111121221211112221211111111111111111111111111", "positions_angstrom": [[4.52, 5.443, 10.574], [8.443, 6.073, 7.885], [6.344, 3.861, 12.144], [7.181, 10.228, 12.829], [9.724, 2.888, 8.366], [2.887, 0.908, 8.071], [4.263, 3.494, 7.039], [10.034, 6.24, 5.875], [0.832, 8.914, 10.166], [1.231, 3.833, 12.482], [4.219, 4.968, 6.372], [6.282, 6.404, 12.211], [3.31, 1.928, 9.312], [1.945, 5.835, 10.304], [8.574, 5.248, 12.537], [7.697, 0.242, 5.896], [1.645, 2.497, 11.764], [8.454, 5.959, 6.252], [0.393, 1.48, 11.823], [5.317, 5.144, 11.945], [1.65, 8.521, 14.1], [3.634, 6.554, 8.234], [2.22, 6.694, 6.069], [9.386, 1.802, 9.504], [1.938, 1.7, 6.984], [7.77, 4.581, 5.662], [6.352, 8.117, 6.156], [4.83, 7.526, 6.011], [7.516, 5.463, 10.142], [7.74, 9.53, 11.422], [8.528, 2.6, 11.713], [3.028, 2.708, 6.283], [8.921, 8.785, 8.99], [8.955, 5.585, 9.317], [8.655, 2.882, 7.179], [9.053, 10.432, 11.249], [4.707, 10.329, 12.629], [4.216, 4.775, 13.143], [2.074, 2.486, 10.197], [9.477, 1.466, 11.075], [7.491, 9.409, 8.539], [9.236, 10.458, 5.453], [0.541, 7.594, 7.97], [2.187, 8.795, 11.014], [6.641, 9.567, 5.424], [3.904, 3.24, 8.631], [10.012, 4.357, 9.001], [6.852, 9.706, 10.044], [6.643, 8.289, 7.739], [3.365, 6.371, 9.835], [7.892, 3.738, 12.627], [2.606, 10.309, 11.164], [7.672, 0.173, 7.53], [9.604, 6.49, 10.489], [0.144, 10.117, 7.737], [0.609, 8.67, 5.569], [5.844, 3.1, 6.868], [0.024, 8.908, 8.818], [0.727, 7.261, 6.37], [7.322, 1.73, 5.344], [7.802, 6.389, 11.506], [3.415, 7.927, 10.436], [1.668, 8.243, 12.472], [1.306, 0.767, 5.812], [0.179, 10.134, 6.107], [3.781, 0.739, 11.696], [0.671, 2.4, 7.785], [8.185, 3.188, 14.146], [3.73, 6.478, 6.636], [7.495, 7.1, 5.61], [4.436, 1.329, 10.334], [7.357, 3.101, 6.25], [2.264, 4.346, 20.338], [3.514, 10.018, 19.23], [7.449, 6.561, 24.034], [7.015, 3.149, 20.504], [2.74, 2.983, 14.949], [8.597, 1.312, 24.462], [6.754, 1.436, 15.52], [8.923, 3.063, 22.649], [0.075, 10.053, 18.921], [10.215, 1.2, 20.889], [3.347, 4.808, 24.46], [0.95, 3.059, 22.456], [0.91, 8.311, 24.415], [1.766, -0.313, 20.161], [5.635, 2.394, 17.146], [8.598, 8.31, 24.462], [1.704, 2.775, 16.687], [6.198, 3.064, 22.449], [9.24, 6.344, 19.93], [0.566, 3.051, 20.356], [3.753, 3.087, 19.838], [7.45, 3.062, 24.036], [3.353, 8.315, 24.458], [6.157, 8.313, 24.403], [4.789, 8.314, 22.929], [7.385, 7.004, 18.963], [10.041, 8.312, 22.94], [3.352, 1.312, 24.458], [9.251, 0.713, 15.739], [3.669, 3.062, 22.641], [10.029, 3.103, 16.228], [5.394, 8.406, 20.723], [0.318, 9.228, 14.671], [3.673, 6.562, 22.649], [5.819, 3.251, 18.92], [4.788, 1.314, 22.928], [7.452, -0.44, 24.035], [0.908, 1.313, 24.417], [10.04, 1.313, 22.941], [2.202, 3.06, 24.039], [5.765, 6.456, 20.247], [6.016, 8.308, 17.039], [8.922, 6.565, 22.644], [6.152, 4.813, 24.406], [2.202, 6.562, 24.04], [6.199, 6.56, 22.447], [0.951, 6.565, 22.455], [10.145, 4.804, 20.905], [3.672, -0.436, 22.642], [4.985, 4.57, 20.872], [2.141, 8.41, 20.856], [2.207, -0.439, 24.04], [0.592, 6.632, 19.287], [2.166, 6.501, 20.399], [1.498, 0.77, 16.707], [4.844, 1.539, 20.782], [2.213, 1.748, 20.241], [0.905, 4.816, 24.407], [8.889, 8.567, 16.95], [8.595, 4.814, 24.458], [4.786, 4.811, 22.931], [5.49, -0.154, 19.855], [6.156, 1.315, 24.402], [5.435, 0.603, 17.922], [5.12, 3.779, 15.635], [8.957, -0.282, 20.229], [3.498, 2.793, 17.794], [8.925, -0.438, 22.649], [0.951, -0.439, 22.46], [6.2, -0.439, 22.449], [0.116, 9.768, 16.569], [10.036, 4.815, 22.934], [7.745, 2.929, 17.11], [0.665, 5.896, 12.126], [2.989, 1.904, 12.515], [2.941, 9.227, 14.673], [7.446, 8.339, 17.806], [8.908, 2.994, 19.429], [5.886, 0.328, 13.83], [5.164, 2.018, 13.769], [5.496, 9.802, 15.005], [4.235, 3.39, 14.257], [9.171, 5.259, 18.016], [1.996, 6.606, 16.267], [9.321, 8.288, 20.784], [3.778, 9.305, 16.762], [3.601, 6.854, 16.379], [8.361, 2.118, 15.557], [0.616, 3.239, 18.373], [1.639, 5.005, 16.638], [7.532, 5.11, 20.505], [3.941, 6.498, 19.461], [1.426, 8.189, 16.972], [7.402, 1.083, 20.448], [8.073, 7.992, 11.752], [1.522, 6.9, 14.552], [7.387, 9.625, 18.991], [9.35, 3.633, 17.842]]}, "run_times": ["melt and quench of 2 cells with the learned potential PET-MAD, 64 runs (170 atoms): 3,049 to 9,246 s each on 4 vCPUs (AMD EPYC).", "r²SCAN relaxation, 128 runs (170 atoms): 120 to 1,245 s each on 16 vCPUs (AMD EPYC, Intel Xeon).", "HSE06 single point, 4 runs (170 atoms): 857 to 1,393 s each on 16 vCPUs (AMD EPYC, Intel Xeon)."]}